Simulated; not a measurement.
{"formula": "Na3BiSc2Se6", "space_group": "C2/m", "property": "orbital make-up of the electronic states", "method": {"name": "r²SCAN, with Löwdin's projections of the states", "program": "our DFT code", "known_error": "In our tests on 61 crystals, our DFT code and VASP agreed within 0.05 eV on a centre and 1 point on a share nine times in ten, but another choice of orbitals often changes a share by 10 to 60% of itself, and typically moves a centre by 0.1 eV, or by 0.3 for an early metal's d and 0.7 for a metal's p."}, "notes": ["Our DFT code projects the states on free atoms' orbitals, made orthogonal by Löwdin's method, and our own script averages over energy, so counts and shares are approximate.", "A shell's centre is the mean energy of the middle 80% of its filled states, over all its element's atoms, and its marks are the means around their 10% and 90% points. Its count includes its share of the bonds, so a formally empty shell has one too.", "Energies are from the valence-band top, and states are counted down to −17 eV. A shell may have gaps between its marks, so its centre is a mean and needn't be a level. Weight in a distant band can pull a mark far out, and the centre too.", "The shares of the highest filled and the lowest empty state are means over any states that are degenerate with them. Those within 0.3 eV can differ, since a flatter band nearby can outweigh that state.", "The rest of the states lies in shells that aren't named, such as most elements' outer s, or in no orbital, as between the atoms. Most metals' empty p shells aren't projected on, so their neighbours' counts and shares take in part of that weight.", "The d shell of Sc is wide enough to take in part of the neighbours' states, so its weight in the filled states can be too high.", "These states are calculated without spin–orbit coupling, which would split Bi 6p and Se 4p."], "caution": "The crystal's structure or ground state is in some doubt; see the notes after the results.", "structure": {"cell": {"a": 6.986, "b": 12.108, "c": 7.294, "beta": 108.76}, "sites": [["Na", "2a", 0, 0, 0], ["Na", "4g", 0, 0.3394, 0], ["Bi", "2d", 0, 0.5, 0.5], ["Sc", "4h", 0, 0.1677, 0.5], ["Se", "4i", 0.223, 0, 0.7242], ["Se", "8j", 0.2487, 0.1759, 0.2753]], "relaxed_in": "r²SCAN", "starting_structure": "a calculated one from the Alexandria database"}, "values": {"filled_shells": {"Bi 6s": {"electrons_per_atom": 2.0, "centre_eV": -9.82, "lower_mark_eV": -13.1, "upper_mark_eV": -2.6}, "Bi 6p": {"electrons_per_atom": 2.2, "centre_eV": null, "lower_mark_eV": null, "upper_mark_eV": -1.9}, "Sc 3d": {"electrons_per_atom": 1.6, "centre_eV": null, "lower_mark_eV": null, "upper_mark_eV": -0.9}, "Se 4p": {"electrons_per_atom": 4.9, "centre_eV": -1.85, "lower_mark_eV": -3.5, "upper_mark_eV": -0.6}}, "shares_within_0.3_eV_of_the_valence_band_top_percent": {"Se 4p": 83, "Bi 6s": 8, "Sc 3d": 6, "the rest": 2}, "shares_within_0.3_eV_of_the_conduction_band_bottom_percent": {"Sc 3d": 84, "Se 4p": 6, "Bi 6p": 1, "the rest": 8}, "shares_of_the_highest_filled_state_percent": {"Se 4p": 83, "Bi 6s": 9, "Sc 3d": 7, "the rest": 2}, "shares_of_the_lowest_empty_state_percent": {"Sc 3d": 80, "Se 4p": 6, "the rest": 14}}, "ground_state": {"method": "r²SCAN", "program": "our DFT code", "energy_above_hull_meV_per_atom": 10, "magnetic_order": "none"}, "notes_on_the_results": {"notes": ["Part of Bi 6p lies far down, among the s bands, which pull its lower mark down to −11.1 eV, and can pull its centre too, which comes out at −3.97 eV, so neither is given as a value.", "Part of Sc 3d lies far down, among the s bands, which pull its lower mark down to −7.9 eV, and can pull its centre too, which comes out at −2.08 eV, so neither is given as a value.", "The remaining notes are on the crystal's structure and ground state.", "Spin–orbit coupling narrows the gap in r²SCAN little, if at all. In our tests on such compounds of Pb, Bi or Po, that gap was typically 20 to 30% narrower than HSE06's, which may itself be too wide."]}, "run_times": {"this_property": ["Our DFT code, r²SCAN single point with density of states (12 atoms, 100 k-points, 800-point k-mesh for the density of states): 75 s on 16 vCPUs (Intel Xeon)."]}}